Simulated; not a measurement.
{"formula": "La3Cu2In7", "space_group": "R-3m", "property": "relaxed structure and formation energy", "method": {"name": "r²SCAN", "program": "dft", "known_error": "On alloys and other crystals with few anions or none in our tests, it missed measured formation enthalpies by 0.05 eV per atom and volumes by 1.5% on average. Its competing phases and elements may have used any of our builds. Put on one zero, their energies agreed within 0.13 meV per atom in nine of ten, but about one magnetic run in fifty ended in another state."}, "notes": ["A learned potential took the relaxation's first steps, and DFT finished it. No distortion of lower symmetry was looked for, except any that an order of spins or orbitals brings, so the crystal may be unstable against one.", "The hull is built from a list of measured and predicted phases of these elements, in the same method. Most of those were relaxed by a learned potential and then loosely by DFT, which in a few left the potential's cell as it was.", "In our tests the cohesive energies of 22 transition metals missed by 0.4 eV per atom on average, and a compound carries its elements' errors in proportion.", "The states at the Fermi level are averaged over about 0.1 eV.", "A label such as La1 counts that element's sites, in the structure's order.", "The formation energy is relative to double hcp La, fcc Cu and tetragonal In."], "values": {"formation_energy_eV_per_atom": -0.49, "energy_above_hull_meV_per_atom": 50, "cohesive_energy_eV_per_atom": 3.52, "band_gap_eV": 0.0, "states_at_fermi_level_per_eV_per_atom": 0.45, "unenhanced_sommerfeld_coefficient_mJ_per_K2_per_mol_of_atoms": 1.07, "density_g_per_cm3": 7.67, "volume_Å3_per_atom": 24.32, "magnetic_order": "none", "dimensions_of_bonding": 3, "is_polar": false, "nearest_neighbours_Å": {"Cu–In": 2.68, "In–In": 2.97, "La–Cu": 3.51, "La–In": 3.54}, "neighbours": {"La1": "6 Cu at 3.51 Å, 12 In at 3.67 Å and 2 La at 3.88 Å", "La2": "12 In (6 at 3.54, 3 at 3.57 and 3 at 3.63 Å) and 4 La (3 at 3.77 and 1 at 3.88 Å)", "Cu": "6 In (3 at 2.68 and 3 at 2.74 Å), 3 La at 3.51 Å and 3 Cu at 3.51 Å", "In1": "6 In at 3.08 Å and 6 La at 3.57 Å [icosahedron]", "In2": "2 Cu at 2.68 and 2.74 Å, 5 In (2 at 2.97, 1 at 3.08 and 2 at 3.11 Å) and 5 La (2 at 3.54, 1 at 3.63 and 2 at 3.67 Å)"}, "lowest_mixture_of_other_formulas": [{"formula": "LaCuIn3", "space_group": "I4mm", "share_of_atoms": 0.486, "formation_energy_eV_per_atom": -0.489, "structure_is_by_analogy": true}, {"formula": "LaIn2", "space_group": "Imma", "share_of_atoms": 0.417, "formation_energy_eV_per_atom": -0.67, "structure_is_from": "the Materials Project"}, {"formula": "LaCu5In", "space_group": "Pnnm", "share_of_atoms": 0.097, "formation_energy_eV_per_atom": -0.233, "structure_is_from": "the Materials Project"}], "energy_above_that_mixture_meV_per_atom": 50}, "structure": {"cell": {"a": 6.073, "c": 27.413}, "sites": [["La", "3a", 0, 0, 0], ["La", "6c", 0, 0, 0.1414], ["Cu", "6c", 0, 0, 0.3361], ["In", "3b", 0, 0, 0.5], ["In", "18h", 0.1628, 0.8372, 0.258]], "relaxed_in": "r²SCAN", "before_relaxation": {"source": "a calculated one from the Alexandria database", "space_group": "R-3m", "cell": {"a": 6.115, "c": 27.604}, "sites": [["La", "3a", 0, 0, 0], ["La", "6c", 0, 0, 0.1412], ["Cu", "6c", 0, 0, 0.336], ["In", "3b", 0, 0, 0.5], ["In", "18h", 0.1626, 0.8374, 0.2574]]}}, "notes_on_the_results": {"notes": ["Another structure of this formula, one from Alexandria in space group Cmmm, lies 22 meV per atom below the crystal. That structure has a formation energy of −0.512 eV per atom and 25.4 Å³ per atom, and is listed with 12 atoms in its primitive cell. On its own mesh of k-points, that structure's gap is zero in r²SCAN.", "No lower state came from starting with parallel or opposed spins."]}, "run_times": {"relaxation_and_ground_state": ["The learned potential PET-MAD, first guess at the structure, which DFT may not use (12 atoms): 16 s on 4 vCPUs (AMD EPYC).", "r²SCAN single point, 10 runs (12 atoms): from 13 s (108 k-points, light settings) to 44 s (108 k-points, spin-polarised, light settings) on 4 vCPUs (Intel Xeon), summing to 4.8 min.", "r²SCAN single point, 3 runs (24 atoms, spin-polarised, light settings): from 27 s (98 k-points) to 83 s (100 k-points) on 16 vCPUs (Intel Xeon), summing to 2.5 min.", "r²SCAN relaxation (12 atoms, 196 k-points, 4 steps): 6 s on 16 vCPUs (AMD EPYC).", "r²SCAN single point with band energies (12 atoms, 196 k-points, bands at 98 k-points): 20 s on 16 vCPUs (Intel Xeon).", "Together these used 67 vCPU-minutes."]}}